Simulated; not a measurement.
{"capacitor": "A film of tetragonal (P4mm) PbZr₀.₅Ti₀.₅O₃ (001), 17 cation planes thick, ending in PbO, at the polar bulk's lattice, between RuO₂-ended SrRuO₃(001) electrodes", "model": "It's a periodic stack at 0 K, which starts as one domain with abrupt, coherent interfaces, though the search may move their outermost anions. One slab of the electrode joins the film's top to the next image's bottom, which shorts the capacitor. The cell's area is 31.8 Å², each plane has 2 of the film's cations, and the electrodes are strained onto it. The alloy is one ordered arrangement, with the same composition in every layer, so its gap can differ from a random alloy's. All but three planes at each face of the film move sideways as one, so in its middle the octahedra can't tilt, nor the film polarise in its plane. Each electrode is centred on the fourfold axis of a simple perovskite's cell, and the stack is held to whatever symmetry it has.", "method": "Plane-wave PAW DFT in VASP 6.6.1 at 520 eV, with 3 irreducible k-points, Gaussian smearing of 0.15 eV and no spin. For each face the learned potential PET-MAD proposed structures, from the registries that keep a simple perovskite's fourfold axis, at one orientation of the electrode. The whole stack's atoms and its third cell vector were then relaxed in r²SCAN+rVV10, with PET-MAD proposing the steps. Every other method is a single point on that structure. A barrier is the distance from the Fermi level to the film's band edge, extrapolated to its outermost cations along the straight line of the electrostatic potential at its middle's atoms, whose slope is the field. In a polar (001) fluorite that line is fitted with a tail from each face, which falls to 31% a plane, so its field is the one that the middle would have without the faces' distortions. r²SCAN+rVV10's edges are those of a crystal that repeats the film's middle, on a Γ-centred mesh and without spin–orbit coupling. Each other method's edges are those, moved by its difference from r²SCAN+rVV10 in the bulk. r²SCAN+rVV10, PBEsol, LDA and RPBE, whose gaps are too small, are each self-consistent in the whole stack, as is TASK, whose gap is wider. The values with HSE06's edges keep r²SCAN+rVV10's potential and Fermi level in the stack. HSE06's shift of the bulk's edges is calculated with the PAW file Pb_d, and everything else with Pb_d_GW. The polarisation is the Berry phase of the crystal that repeats the middle, and the displacement field adds the electrons' response to the film's field, by PBEsol's optical permittivity. A layer's offset is null where it lacks a fifth or more of the bulk's anions. A contact is a pair within 1.2 times the sum of its covalent radii, and isn't a bond where anions lie between two metals.", "known_errors": "These ideal interfaces miss our marks against measured ones, which are rough, oxidised and full of defects. Our 52 barriers with HSE06's edges are a mean of 0.6 eV (28%) off, counting three that we couldn't calculate as wholly wrong, and their changes between electrodes 0.47 eV (94%), with 71% of signs right. In GaN the Fermi level always came out too near the valence band, by up to 1.2 eV. In our own tests, HSE06 in the whole stack differed from its edges alone by a mean of 0.15 eV, and by up to 0.7 (25%). An electrode twice as thick moved two stacks' barriers by up to 0.07 eV (3%), and Quantum ESPRESSO matched VASP's PBEsol barriers to a mean of 0.01 eV (under 1%). The barriers' changes on switching also miss our mark. Eight are a mean of 0.7 eV (130%) from measured ones, which is worse than guessing no change. SrRuO₃'s screening length on BaTiO₃ is 2.1 and 3.4 times two measured ones. An electrode twice as thick moved two stacks' changes by 0.05 eV (14 and 10%). Faces of nearly the same energy can have very different barriers, and the search can miss a lower one. Between HfO₂, Hf₀.₅Zr₀.₅O₂ and ZrO₂ on one electrode, beyond the usual shift between those films, 30% of the barriers differed by over 0.25 eV (14% of their mean), and the worst by 2.5 eV, which can reverse the change on switching. So such a difference may come from the face that was found, and not from the film or electrode.", "numerical_checks": "The relaxation took 8 DFT points, and left a largest force of 0.048 eV/Å. A single point with spin ended with moments of up to 1.72 µB, on Ru, and an energy 2.123 eV a cell lower. A finer k-mesh moves PBEsol's barriers by up to 0.014 eV (0.6% of its gap), and the voltage across the film from -1.049 to -1.061 V (by 1%). Spin moves r²SCAN+rVV10's barriers by up to 0.211 eV (7.5% of its gap), and the voltage across the film from -1.165 to -1.442 V (by 24%).", "the_film's_bulk": {"lattice": "stress-free", "atoms_in_its_cell": 10, "that_cell's_r²SCAN+rVV10_edges_A": [5.64, 5.64, 4.257], "angles_deg": [90.0, 90.0, 90.0], "gaps_eV": {"r²SCAN+rVV10": 2.8, "PBEsol": 2.39, "LDA": 2.34, "RPBE": 2.49, "TASK": 3.41, "HSE06": 3.51}, "the_polar_phase's_r²SCAN+rVV10_polarisation_across_the_film_uC_per_cm2": 84.5, "its_PBEsol_optical_permittivity": 6.25}, "the_electrodes": {"crystal": "cubic perovskite SrRuO₃", "face": "RuO₂-ended SrRuO₃(001)", "r²SCAN+rVV10_bulk_a_b_c_A": [3.919, 3.919, 3.919], "principal_strains_to_fit_the_film_percent": [1.7, 1.7], "atomic_planes": 7, "atoms_in_its_first_plane": {"Ru": 2, "O": 4}}, "on_switching": {"about": "The downward state is the upward one inverted. Each electrode keeps one registry in both polarities, but its bonding can change. Symmetry holds its faces, which may be at a saddle point. The effective screening length is ε₀ times the barrier's change over the displacement field's, and is negative where that bonding outweighs the imperfect screening.", "either_electrode": {"electron_barrier_with_the_polarisation_pointing_away_less_towards_it_eV": {"r²SCAN+rVV10": 1.17, "PBEsol": 1.05, "LDA": 1.06, "RPBE": 1.09, "TASK": 1.35, "the_methods_agree_in_sign": "yes", "PBEsol_on_a_finer_k-mesh": 1.06, "r²SCAN+rVV10_with_spin": 1.44}, "r²SCAN+rVV10_effective_screening_length_A": 0.069}}, "polarised_upwards": {"outcome": "It stays polar, with 90% of the bulk's polarisation across its middle.", "between_the_outermost_cation_planes_A": 33.8, "barriers_at_the_bottom_and_top_eV": {"HSE06's edges on r²SCAN+rVV10's line-up": {"for_electrons": [2.24, 1.08], "for_holes": [1.29, 2.45]}, "r²SCAN+rVV10": {"for_electrons": [1.94, 0.77], "for_holes": [0.88, 2.05]}, "PBEsol": {"for_electrons": [1.54, 0.49], "for_holes": [0.87, 1.92]}, "LDA": {"for_electrons": [1.49, 0.44], "for_holes": [0.86, 1.92]}, "RPBE": {"for_electrons": [1.64, 0.55], "for_holes": [0.86, 1.95]}, "TASK": {"for_electrons": [2.3, 0.95], "for_holes": [1.13, 2.48]}, "PBEsol_on_a_finer_k-mesh": {"for_electrons": [1.54, 0.48], "for_holes": [0.87, 1.93]}, "r²SCAN+rVV10_with_spin": {"for_electrons": [2.01, 0.56], "for_holes": [0.82, 2.26]}}, "upward_field_in_the_film_MV_per_cm": {"r²SCAN+rVV10": -3.4, "PBEsol": -3.1, "LDA": -3.1, "RPBE": -3.2, "TASK": -4.0}, "r²SCAN+rVV10_in_the_middle": {"upward_polarisation_of_its_structure_at_no_field_uC_per_cm2": 76.4, "upward_displacement_field_uC_per_cm2": 74.4, "strain_across_the_film_percent": -0.7}, "r²SCAN+rVV10_cation_planes_from_the_bottom": {"height_A": [0.0, 1.95, 4.25, 6.16, 8.48, 10.39, 12.7, 14.62, 16.93, 18.84, 21.15, 23.07, 25.38, 27.29, 29.6, 31.5, 33.8], "cations'_offset_above_their_layer's_anions_A": [0.36, 0.32, 0.42, 0.32, 0.43, 0.32, 0.43, 0.32, 0.42, 0.32, 0.42, 0.32, 0.43, 0.32, 0.42, 0.32, 0.4], "that_offset_in_the_bulk_A": [0.48, 0.36, 0.48, 0.36, 0.48, 0.36, 0.48, 0.36, 0.48, 0.36, 0.48, 0.36, 0.48, 0.36, 0.48, 0.36, 0.48], "states_at_the_Fermi_level_per_eV_and_cation": [0.063, 0.011, 0.0014, 0.00027, 2.6e-05, 5.7e-06, 4.1e-07, 2.4e-07, 3.1e-08, 5.8e-07, 5.2e-07, 1.6e-05, 3.4e-05, 0.00063, 0.0027, 0.027, 0.11], "cations'_mean_Bader_charge_e": [1.44, 2.46, 1.4, 2.46, 1.4, 2.46, 1.4, 2.46, 1.4, 2.46, 1.4, 2.46, 1.4, 2.46, 1.4, 2.46, 1.39]}, "r²SCAN+rVV10_interfaces": {"bottom": {"outermost_cations_to_the_electrode's_first_plane_A": 2.32, "that_plane's_buckling_A": 0.12, "outermost_non-metals'_heights_beyond_those_cations_A": {"O": [0.33, 0.39]}, "contacts_from_the_film_to_the_electrode": [{"pair": "O–Ru", "per_nm2": 6.3, "shortest_and_mean_A": [1.84, 1.87]}], "Bader_charge_of_the_electrode's_nearer_half_e_per_nm2": 0.07, "outermost_non-metals'_mean_Bader_charges_e": {"O": -1.04}, "search": "Of 4 structures relaxed on PET-MAD, no other was distinct and low enough to try in DFT."}, "top": {"outermost_cations_to_the_electrode's_first_plane_A": 1.58, "that_plane's_buckling_A": 0.15, "outermost_non-metals'_heights_beyond_those_cations_A": {"O": [-0.46, -0.35]}, "contacts_from_the_film_to_the_electrode": [{"pair": "O–Ru", "per_nm2": 6.3, "shortest_and_mean_A": [2.03, 2.08]}, {"pair": "Pb–O", "per_nm2": 25.2, "shortest_and_mean_A": [2.52, 2.52]}, {"pair": "Pb–Ru", "per_nm2": 25.2, "shortest_and_mean_A": [3.27, 3.28]}, {"pair": "Pb–Sr", "per_nm2": 6.3, "shortest_and_mean_A": [3.73, 3.73]}], "Bader_charge_of_the_electrode's_nearer_half_e_per_nm2": -3.07, "outermost_non-metals'_mean_Bader_charges_e": {"O": -1.19}, "search": "Of 4 structures relaxed on PET-MAD, no other was distinct and low enough to try in DFT."}}, "r²SCAN+rVV10_structure": {"formula": "O72Pb18Ti8Zr8Ru8Sr6", "cell_A": [[5.64, 0.0, 0.0], [0.0, 5.64, 0.0], [0.0, 0.0, 49.248]], "only_these_atoms_are_printed": "those from 0.7 Å inside the outermost cations' planes to 3.7 Å outside", "atoms_x_y_z_A": "O 4.23 4.23 -2.36; O 1.41 4.23 -2.36; O 4.23 1.41 -2.36; O 1.41 1.41 -2.36; Ru 2.82 0.00 -2.24; Ru 0.00 2.82 -2.24; O 0.00 2.82 -0.39; O 2.82 0.00 -0.33; Pb 0.00 0.00 0.00; Pb 2.82 2.82 0.00; O 0.00 2.82 33.34; O 2.82 0.00 33.45; Pb 0.00 0.00 33.80; Pb 2.82 2.82 33.80; O 1.41 1.41 35.33; O 4.23 1.41 35.33; O 1.41 4.23 35.33; O 4.23 4.23 35.33; Ru 0.00 2.82 35.46; Ru 2.82 0.00 35.48; O 0.00 2.82 37.40; O 2.82 0.00 37.42"}}, "notes_on_the_results": {"doubts": ["In this stack, spin moves r²SCAN+rVV10's barriers by up to 0.211 eV (7.5% of its gap), and the voltage across the film from -1.165 to -1.442 V (by 24%)."]}, "run_times": ["r²SCAN+rVV10 relaxation of the film's bulk crystal in VASP (10 atoms): 1,257 s on 32 vCPUs (AMD EPYC).", "r²SCAN+rVV10, PBEsol, LDA, RPBE, TASK band edges of the film's bulk crystal in VASP (10 atoms): 85 s on 32 vCPUs (Intel Xeon).", "r²SCAN+rVV10, HSE06 band edges of the film's bulk crystal in VASP (10 atoms): 693 s on 32 vCPUs (Intel Xeon).", "r²SCAN+rVV10 Berry phases and PBEsol optical permittivity of the film's bulk crystal in VASP (10 atoms): 936 s on 32 vCPUs (AMD EPYC).", "r²SCAN+rVV10 relaxation of an electrode's bulk crystal in VASP (5 atoms): 482 s on 16 vCPUs (AMD EPYC).", "search for an interface's structure with the learned potential PET-MAD, 2 runs (70 atoms): 32 to 129 s each on 8 vCPUs (AMD EPYC).", "first relaxation of a capacitor with the learned potential PET-MAD (120 atoms): 15 s on 8 vCPUs (Intel Xeon).", "r²SCAN+rVV10 relaxation of a capacitor in VASP, with steps from PET-MAD (120 atoms): 5,592 s on 32 vCPUs (AMD EPYC).", "r²SCAN+rVV10 single point of a capacitor in VASP, with Bader charges by critic2 (120 atoms): 1,320 s on 32 vCPUs (AMD EPYC).", "PBEsol, LDA, RPBE single points of a capacitor in VASP (120 atoms): 1,079 s on 32 vCPUs (AMD EPYC).", "PBEsol single point of a capacitor in VASP (120 atoms): 1,300 s on 32 vCPUs (AMD EPYC).", "r²SCAN+rVV10 single point of a capacitor with spin in VASP (120 atoms): 2,625 s on 32 vCPUs (AMD EPYC).", "TASK single point of a capacitor in VASP (120 atoms): 1,554 s on 32 vCPUs (AMD EPYC).", "r²SCAN+rVV10 band edges and Berry phase of a crystal that repeats the film's middle in VASP (10 atoms): 92 s on 32 vCPUs (AMD EPYC)."]}